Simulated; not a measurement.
{"subject": "A step of wet etching: the Si–O bond of Si(CH₃)₃–OSi(OH)₃, attacked in water by HF₂⁻ with NH₄⁺, with 3 further water molecules", "context": "The cluster is a free molecule that stands for one site of a silylated oxide or low-k film, with no lattice to hold it. The etchant is met in buffered HF. Clusters and etchants are crossed systematically, so this needn't be a workable etch, and one step's rate isn't a film's etch rate.", "cluster_smiles": "C[Si:1](C)(C)[O:2][Si](O)(O)O", "etchant_smiles": "[F-:3].F.[NH4+]", "numbered_atoms": "1 is the centre, 2 leaves it, and 3 or an atom like it attacks. Protons on N, O, S and halogens are free to move, so the names are of the starting forms.", "total_charge": 0, "method": {"search": "A learned potential (OrbMol-v2), with a correction for the solvent that we fitted to DFT, searched at random for the complexes, intermediates and saddles, with protons passing directly or by way of the other molecules. It kept only paths on which the named etchant breaks the named bond, though a water may bind the centre too, and which leave the cluster's other bonds whole. So an attack by another of the molecules, on another bond or on a capping group may be faster. Most of that search ran on a quicker network that we taught to copy the potential, which then refined the lowest. All structures are closed shells, so no path by way of radicals, or of the solid's own electrons and holes, was searched.", "structures_and_vibrations": "B3LYP-D4 in PySCF, in a C-PCM continuum of water with SMD's radii (but at least 2 Å for metals), then converged the lowest candidates, followed each saddle downhill to both its ends by relaxations in short steps, and gave the vibrations, by differences of its forces. Its basis is def2-SVP on H to F, and def2-TZVP on heavier atoms without the main groups' f functions, with diffuse functions on N, chalcogens and halogens. Every structure, vibration and energy here is from DFT or beyond. ", "energies": "Final energies are single points by PySCF, in the def2-TZVPD basis with density fitting, in SMD's continuum of water at 25 °C, with SMD18's radii for Br and I and at least 2 Å for each metal. Elements past Kr have def2's scalar-relativistic core potentials, and there is no other relativity, no spin–orbit coupling and no counterpoise correction. The second continuum is C-PCM, with 1.2 times the van der Waals radii (1.32 Å for H, and at least 2.4 Å for metals) and no surface tensions. The values in a vacuum are on the same structures. There most ions with two or more negative charges don't bind their last electrons, which only the basis holds in. CCSD(T) is a composite estimate of its basis limit in a vacuum, with ωB97M-V's solvation energy added: Hartree–Fock in quadruple zeta, MP2's correlation extrapolated from triple and quadruple zeta (both by PySCF), and Psi4's DLPNO-CCSD(T) less its local MP2 in triple zeta, with its normal cut-offs, but for a tight one on pairs and looser ones on triples. The bases are jun-cc-pV(n+d)Z for H, B to F and Al to Cl, cc-pwCVnZ for the d block, and aug-cc-pwCVnZ less its highest diffuse shell for the heavier p block, with core potentials from Cu on. The d block's outer cores and the heavier p block's d shells are correlated, and other cores are frozen. On 14 small reactions of ours, the local approximation was 0.014 eV (0.6% of their mean size) from canonical CCSD(T) on average, and at most 0.04 eV (3%), and bound every complex a little too weakly.", "charges_and_bond_orders": "Charges, Wiberg's bond orders (both in intrinsic atomic orbitals) and frontier levels are ωB97M-V's in SMD. Atoms are numbered by their lines in that point's own structure, and angles are in degrees.", "free_energies": "A free energy adds to each method's energy the zero-point and thermal terms of a rigid rotor and harmonic oscillator, with Grimme's free-rotor entropy for soft modes, at 1 mol/L. Each state is the lowest arrangement that was found for it, with no symmetry number or entropy of conformers, so values are for one bond. Changes of conformer and of hydrogen bonds, the moves of protons away from an intermediate's centre or within the reactants' and products' complexes, and a metal's uptake of water are all taken to be fast.", "barriers_and_rates": "The barrier is the largest rise in free energy along the path, from the separate reactants, their complex, or any intermediate that is reached before that rise's top. B3LYP-D4, with estimated thermal terms, judges which minima off the path are so reached. But where such a minimum seemed deep enough to raise the barrier, and its way in lay within about 30 kJ/mol of that top, ωB97M-V at 25 °C settles it for all methods. Every method's barrier is along the path that is lowest by ωB97M-V, which needn't be its own lowest. Rates are Eyring's, with no tunnelling or recrossing. The continuum is that of pure water at 25 °C at every temperature, which is a rough stand-in for a hot or concentrated bath, and its own entropy is counted in the energy. Bringing molecules together costs a gas's entropy here, so a barrier from the separate reactants probably grows too fast with temperature, by roughly 15 kJ/mol in 100 K, and these rates give no reliable activation energy."}, "known_errors": "These calculations missed their check against measurements, in every method. On 31 measured rates of molecules in water, ωB97M-V's barriers are 13 kJ/mol (17%) off on average, which is over a hundredfold in rate. It orders 49 of 53 clearly different pairs of molecules' rates rightly, but its differences are about as far off as the measured ones are large. Against 19 etch rates of Si, Ge and their compounds, each taken as one site's barrier, it's 27 kJ/mol (30%) off, and orders only 16 of 21 clear pairs rightly, so it doesn't predict selectivities. Its 22 activation energies are 30 kJ/mol (51%) too low on average. No molecule tested an oxidation, fluoride's attack on Si, or any bond of Si or Ge but Si–O, and nothing tested HfO₂, ZrO₂, a low-k film or any III–V compound but AlN. For Si–O bonds, ωB97M-V's barriers are 13 kJ/mol (19%) too high on average for four methylsiloxanes with H₃O⁺ and OH⁻, but 30 (30%) too low against six etch rates of silica. In our own tests, three new searches in place of the one, with an earlier and less thorough way of following them up, moved 102 barriers by 4 kJ/mol (6%) on average, 13 of them by over 10, and by at most 26. Converging and vibrating the structures again in a triple-zeta basis on every atom moved 21 smaller cases' barriers by 1.2 kJ/mol (1.4%) on average, and by at most 4. The forces leave out the grid's response. Adding it, on a finer grid, moved 34 structures' free energies by 0.3 kJ/mol on average (0.4% of a typical barrier), and by at most 3.", "separate_reactants": {"about": "The zero of every level is the cluster alone at 1 mol/L, and the etchant together with its waters at 1 mol/L, each in the continuum. That leaves out the coming together of HF₂⁻ and NH₄⁺ from a dilute bath, whose free energy is +11 kJ/mol by ωB97M-V at 1 mol/L, from three waters round each.", "cluster": {"centre": "Si2", "centre's_charge": 1.6, "centre's_neighbours": [{"atoms": "Si2–O5", "group": "O(Si), which leaves", "length_ang": 1.676, "bond_order": 0.69, "charge": -1.01, "hydrogen_bonds_accepted": 0}, {"atoms": "Si2–C1", "group": "CH₃", "length_ang": 1.861, "bond_order": 0.84, "charge": -0.91, "angle_from_the_leaving_atom": 106}, {"atoms": "Si2–C3", "group": "CH₃", "length_ang": 1.864, "bond_order": 0.83, "charge": -0.92, "angle_from_the_leaving_atom": 108}, {"atoms": "Si2–C4", "group": "CH₃", "length_ang": 1.864, "bond_order": 0.83, "charge": -0.92, "angle_from_the_leaving_atom": 108}], "highest_filled_eV": -10.325, "lowest_empty_eV": 0.655, "imaginary_modes_counted_as_real_per_cm": ["32i"]}, "etchant_with_its_waters": {"molecules": "HF₂⁻ + NH₄⁺ + 3 H₂O", "highest_filled_eV": -11.541}}, "mechanism": "direct: no adduct of the new group was found to lie on the path", "lowest_path_found": [{"point": "the reactants' complex", "molecules": "Si₂C₃H₁₂O₄ + HF₂⁻ + NH₄⁺ + 3 H₂O", "free_energy_at_25_C_kJ_per_mol": {"ωB97M-V": 14.5, "PBE0-D3(BJ)": 9.4, "r²SCAN-D4": 7.6, "LC-ωPBE-D3(BJ)": 16.6, "ωB97M-V in C-PCM": 15.8}, "energy_without_thermal_terms_by_ωB97M-V_kJ_per_mol": -52.9, "centre": "Si2", "centre's_charge": 1.6, "centre's_neighbours": [{"atoms": "Si2–O5", "group": "O(Si), which leaves", "length_ang": 1.675, "bond_order": 0.69, "charge": -1.0, "hydrogen_bonds_accepted": 0}, {"atoms": "Si2–C1", "group": "CH₃", "length_ang": 1.865, "bond_order": 0.83, "charge": -0.92, "angle_from_the_leaving_atom": 108}, {"atoms": "Si2–C3", "group": "CH₃", "length_ang": 1.862, "bond_order": 0.84, "charge": -0.91, "angle_from_the_leaving_atom": 107}, {"atoms": "Si2–C4", "group": "CH₃", "length_ang": 1.865, "bond_order": 0.83, "charge": -0.91, "angle_from_the_leaving_atom": 108}]}, {"point": "saddle 1", "what": "Between the two ends of its descents, Si2–F11 forms, Si2–O5 breaks and H29 moves from F10 to O5.", "unstable_mode_per_cm": "197i", "that_mode_mostly_changes": ["F10–H29", "O5–H29"], "free_energy_at_25_C_kJ_per_mol": {"ωB97M-V": 77.3, "PBE0-D3(BJ)": 86.3, "r²SCAN-D4": 77.7, "LC-ωPBE-D3(BJ)": 81.5, "ωB97M-V in C-PCM": 89.7}, "energy_without_thermal_terms_by_ωB97M-V_kJ_per_mol": 29.3, "centre": "Si2", "centre's_charge": 1.54, "centre's_neighbours": [{"atoms": "Si2–O5", "group": "OH(Si), which leaves", "length_ang": 2.025, "bond_order": 0.34, "charge": -0.93, "hydrogen_bonds_accepted": 0}, {"atoms": "Si2–C1", "group": "CH₃", "length_ang": 1.879, "bond_order": 0.84, "charge": -0.88, "angle_from_the_leaving_atom": 93}, {"atoms": "Si2–C3", "group": "CH₃", "length_ang": 1.881, "bond_order": 0.84, "charge": -0.88, "angle_from_the_leaving_atom": 87}, {"atoms": "Si2–C4", "group": "CH₃", "length_ang": 1.875, "bond_order": 0.85, "charge": -0.88, "angle_from_the_leaving_atom": 90}, {"atoms": "Si2–F11", "group": "F", "length_ang": 1.873, "bond_order": 0.36, "charge": -0.61, "hydrogen_bonds_accepted": 2, "angle_from_the_leaving_atom": 177}], "other_changing_bonds": [{"atoms": "O5–H29", "length_ang": 1.186, "bond_order": 0.43}, {"atoms": "F10–H29", "length_ang": 1.165, "bond_order": 0.39}]}, {"point": "the products' complex", "molecules": "SiC₃H₉F + SiH₄O₄ + F⁻ + NH₄⁺ + 3 H₂O", "free_energy_at_25_C_kJ_per_mol": {"ωB97M-V": 16.7, "PBE0-D3(BJ)": 16.9, "r²SCAN-D4": 10.8, "LC-ωPBE-D3(BJ)": 23.7, "ωB97M-V in C-PCM": 25.0}, "energy_without_thermal_terms_by_ωB97M-V_kJ_per_mol": -53.2, "centre": "Si2", "centre's_charge": 1.64, "centre's_neighbours": [{"atoms": "Si2–O5", "group": "OH(Si), which leaves", "length_ang": 5.129, "bond_order": 0, "charge": -0.92, "hydrogen_bonds_accepted": 1}, {"atoms": "Si2–C1", "group": "CH₃", "length_ang": 1.854, "bond_order": 0.85, "charge": -0.91}, {"atoms": "Si2–C3", "group": "CH₃", "length_ang": 1.855, "bond_order": 0.85, "charge": -0.92}, {"atoms": "Si2–C4", "group": "CH₃", "length_ang": 1.855, "bond_order": 0.85, "charge": -0.92}, {"atoms": "Si2–F11", "group": "F", "length_ang": 1.673, "bond_order": 0.57, "charge": -0.57, "hydrogen_bonds_accepted": 2}]}], "barrier": {"at_25_C_kJ_per_mol": {"ωB97M-V": 77.3, "PBE0-D3(BJ)": 86.3, "r²SCAN-D4": 77.7, "LC-ωPBE-D3(BJ)": 81.5, "ωB97M-V in C-PCM": 89.7}, "range_over_the_methods_kJ_per_mol": 12.4, "that_range_as_percent_of_ωB97M-V's_barrier": 16, "by_ωB97M-V_it_runs": "from the separate reactants to saddle 1", "its_parts_by_ωB97M-V_kJ_per_mol": {"energy_in_a_vacuum": 142.6, "the_continuum": -113.3, "zero_point_energy": 1.6, "thermal_enthalpy": 4.3, "minus_T_times_entropy": 42.1}, "the_same_rise_by_the_structures'_B3LYP-D4_kJ_per_mol": 91.1}, "rates": [{"celsius": 25, "barrier_by_ωB97M-V_kJ_per_mol": 77.3, "log10_of_the_rate_per_second_with_1_mol_per_L_of_etchant_with_its_parts_together": {"ωB97M-V": -0.7, "PBE0-D3(BJ)": -2.3, "r²SCAN-D4": -0.8, "LC-ωPBE-D3(BJ)": -1.5, "ωB97M-V in C-PCM": -2.9}}, {"celsius": 80, "barrier_by_ωB97M-V_kJ_per_mol": 86.4, "log10_of_the_rate_per_second_with_1_mol_per_L_of_etchant_with_its_parts_together": {"ωB97M-V": 0.1, "PBE0-D3(BJ)": -1.2, "r²SCAN-D4": 0.0, "LC-ωPBE-D3(BJ)": -0.5, "ωB97M-V in C-PCM": -1.7}}], "net_reaction": {"about": "That bond's reaction with the neutral reagent, between separate molecules in the continuum with no explicit water, each at 1 mol/L but for water, which is pure. Against eight measured equilibria, ωB97M-V's net reactions are 28 kJ/mol (109%) too favourable for the four in which HF replaces a borate's OH, and 6 (47%) off on average for the rest. Against the NBS tables (Wagman et al., J. Phys. Chem. Ref. Data 11, Suppl. 2, 1982), ωB97M-V in SMD hydrates a lone HF 14 kJ/mol (43%) too weakly, and a water 4 kJ/mol (16%) too strongly, which by itself makes the side with HF too high.", "smiles": "C[Si](C)(C)O[Si](O)(O)O + F >> C[Si](C)(C)F + O[Si](O)(O)O", "free_energy_at_25_C_kJ_per_mol": {"ωB97M-V": -38.7, "PBE0-D3(BJ)": -36.5, "r²SCAN-D4": -41.7, "LC-ωPBE-D3(BJ)": -35.2, "CCSD(T)": -36.7, "ωB97M-V in C-PCM": -35.7}, "energy_without_thermal_terms_by_ωB97M-V_kJ_per_mol": -29.1}, "other_saddles_or_held_points": {"about": "These are the structures' own B3LYP-D4 energies, with no thermal terms, above the reactants' complex. None is on the paths above.", "list": [{"between": ["the products' complex", "an adduct"], "is_a_saddle": true, "energy_kJ_per_mol": 92.5, "changing_bonds_ang": ["Si–O 2.15", "O–H 1.23", "F–H 1.12"]}, {"between": ["the reactants' complex", "an adduct"], "is_a_saddle": true, "energy_kJ_per_mol": 96.2, "changing_bonds_ang": ["Si–F 2.19"]}]}, "starts_in_the_search": 9966, "series": ["Si–OSi(OH)₃, with OH or CH₃ on the centre, in which what changes is the number of CH₃ groups on the centre", "Si(CH₃)₃–OSi(OH)₃ with each etchant"], "structures_ang": {"the separate cluster": ["C 0.528 1.488 2.069", "Si 0.647 0.422 0.548", "C 1.447 1.340 -0.864", "C 1.530 -1.180 0.903", "O -0.928 0.057 0.106", "Si -1.859 -0.747 -0.932", "O -2.754 -1.910 -0.203", "O -0.844 -1.360 -2.069", "O -3.027 0.198 -1.583", "H 0.018 0.955 2.888", "H -0.031 2.415 1.860", "H 1.535 1.771 2.421", "H 0.890 2.262 -1.099", "H 1.481 0.718 -1.773", "H 2.481 1.623 -0.605", "H 1.024 -1.739 1.708", "H 1.561 -1.822 0.007", "H 2.569 -0.990 1.221", "H -2.290 -2.606 0.285", "H -1.220 -1.874 -2.798", "H -2.757 0.979 -2.088"], "the reactants' complex": ["C 3.694 0.752 0.118", "Si 2.334 1.889 -0.460", "C 2.878 2.925 -1.908", "C 1.712 2.952 0.940", "O 1.059 0.946 -1.000", "Si 0.196 -0.375 -0.652", "O 0.002 -0.538 0.979", "O 0.974 -1.685 -1.216", "O -1.274 -0.286 -1.380", "F -4.762 -0.099 0.174", "F -3.012 1.346 -0.279", "N -3.141 -2.313 -0.495", "O -0.078 -4.087 -0.564", "O -1.503 1.479 1.910", "O -1.295 -2.892 1.593", "H 4.041 0.101 -0.701", "H 3.345 0.108 0.943", "H 4.559 1.331 0.483", "H 3.720 3.577 -1.623", "H 2.057 3.568 -2.266", "H 3.208 2.290 -2.747", "H 0.846 3.556 0.622", "H 2.500 3.640 1.287", "H 1.402 2.331 1.796", "H -0.513 0.197 1.416", "H 0.610 -2.587 -1.010", "H -1.918 0.387 -1.030", "H -2.471 -1.756 -1.059", "H -3.984 0.578 -0.027", "H -3.913 -1.680 -0.218", "H -3.500 -3.106 -1.036", "H -2.637 -2.648 0.351", "H 0.609 -4.733 -0.341", "H -0.492 -3.840 0.296", "H -2.112 1.543 1.133", "H -0.981 2.296 1.893", "H -0.801 -2.038 1.545", "H -1.359 -3.126 2.531"], "saddle 1": ["C -1.633 -0.999 0.282", "Si 0.062 -0.577 0.972", "C 1.630 -1.175 0.123", "C 0.129 0.469 2.527", "O 0.211 1.090 -0.169", "Si -0.337 1.423 -1.672", "O -0.446 0.083 -2.619", "O 0.719 2.346 -2.506", "O -1.797 2.138 -1.490", "F 1.885 2.509 0.677", "F 0.009 -2.138 2.006", "N -0.105 -4.421 0.596", "O 1.823 4.413 -1.144", "O 1.880 -2.419 3.956", "O -3.081 2.885 -3.769", "H -2.260 -1.413 1.088", "H -2.169 -0.142 -0.149", "H -1.549 -1.779 -0.494", "H 1.437 -1.323 -0.952", "H 2.421 -0.413 0.203", "H 2.014 -2.118 0.540", "H -0.485 0.007 3.316", "H 1.164 0.527 2.906", "H -0.227 1.495 2.361", "H -1.154 -0.551 -2.438", "H 1.083 3.164 -2.081", "H -2.273 2.404 -2.317", "H 0.758 -4.964 0.717", "H 1.058 1.798 0.264", "H -0.909 -4.999 0.866", "H -0.068 -3.553 1.188", "H -0.199 -4.158 -0.393", "H 1.903 3.817 -0.357", "H 1.198 5.105 -0.879", "H 2.121 -1.513 4.198", "H 1.199 -2.308 3.257", "H -3.576 2.150 -4.165", "H -2.439 3.139 -4.451"], "the products' complex": ["C 0.652 2.273 -0.513", "Si 0.903 1.454 -2.157", "C 2.515 0.545 -2.285", "C 0.589 2.584 -3.593", "O -0.611 -0.480 2.346", "Si 0.973 -0.844 2.581", "O 1.671 0.295 3.523", "O 1.108 -2.229 3.440", "O 1.765 -0.905 1.153", "F -1.805 -2.208 0.838", "F -0.280 0.275 -2.252", "N -2.652 -0.011 -0.488", "O -2.078 1.746 1.692", "O 0.312 -2.138 -0.763", "O -0.751 -3.990 2.492", "H 1.429 3.040 -0.356", "H 0.724 1.540 0.305", "H -0.332 2.765 -0.459", "H 2.582 -0.012 -3.234", "H 3.350 1.265 -2.253", "H 2.642 -0.162 -1.452", "H -0.413 3.037 -3.532", "H 1.332 3.400 -3.594", "H 0.673 2.045 -4.551", "H 1.893 1.151 3.128", "H 0.483 -2.950 3.166", "H 1.293 -1.346 0.396", "H -1.207 -3.413 1.827", "H -3.597 -0.013 -0.881", "H -2.437 -0.932 -0.031", "H -2.562 0.737 0.236", "H -1.966 0.158 -1.236", "H -2.791 1.832 2.343", "H -1.494 1.032 2.044", "H -0.519 -2.240 -0.234", "H 0.099 -1.454 -1.419", "H -0.361 -4.712 1.977", "H -1.132 -1.132 1.794"]}, "run_times": ["search by a learned potential (OrbMol-v2) plus a model of solvation (38 atoms): 799 s on 32 vCPUs (Intel Xeon).", "convergence of saddles, with the descents to their ends, by B3LYP-D4 in C-PCM water, in PySCF, 5 runs (38 atoms): 962 to 1,647 s each on 16 vCPUs (AMD EPYC).", "relaxation of the lowest candidates by B3LYP-D4 in C-PCM water, in PySCF, 2 runs (38 atoms): 824 to 941 s each on 16 vCPUs (AMD EPYC, Intel Xeon).", "vibrations by B3LYP-D4 in C-PCM water, in PySCF, 3 runs (38 atoms): 1,258 to 1,368 s each on 32 vCPUs (AMD EPYC).", "search by a learned potential (OrbMol-v2) plus a model of solvation, 3 runs (14 to 21 atoms): 19 to 483 s each on 16 vCPUs (AMD EPYC, Intel Xeon).", "relaxation of the lowest candidates by B3LYP-D4 in C-PCM water, in PySCF (21 atoms): 327 s on 8 vCPUs (AMD EPYC).", "vibrations by B3LYP-D4 in C-PCM water, in PySCF, 2 runs (17 to 21 atoms): 161 to 338 s each on 16 vCPUs (AMD EPYC).", "relaxation of the lowest candidates by B3LYP-D4 in C-PCM water, in PySCF, 4 runs (2 to 17 atoms): 12 to 150 s each on 4 vCPUs (AMD EPYC).", "search by a learned potential (OrbMol-v2) plus a model of solvation, 2 runs (2 to 9 atoms): 11 to 208 s each on 4 vCPUs (AMD EPYC).", "vibrations by B3LYP-D4 in C-PCM water, in PySCF, 3 runs (2 to 14 atoms): 7 to 202 s each on 4 vCPUs (AMD EPYC).", "def2-TZVPD single points in PySCF, in four functionals in SMD water, and in ωB97M-V also in C-PCM and a vacuum, 3 runs (38 atoms): 1,224 to 1,378 s each on 8 vCPUs (AMD EPYC, Intel Xeon).", "def2-TZVPD single points in PySCF, in four functionals in SMD water, and in ωB97M-V also in C-PCM and a vacuum, 5 runs (2 to 21 atoms): 11 to 441 s each on 4 vCPUs (AMD EPYC, Intel Xeon)."]}